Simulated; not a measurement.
{"formula": "La2O3", "space_group": "Ia-3", "property": "relaxed structure and ground state", "method": {"name": "LAK", "program": "VASP 6.6.1", "in_general": "The crystal is relaxed with density functional theory in VASP, a plane-wave PAW code, using LAK, a meta-GGA functional, with spin. DFT starts from a learned potential's guess (PET-MAD or PET-OMat) where that lies near the starting structure, and from the starting structure too where the guess goes far. A few collinear magnetic orders are tried wherever a moment survives, and the relaxation keeps the starting symmetry unless such an order lowers it. All this is at 0 K, for perfectly ordered crystals, without zero-point energy, spin–orbit coupling, a Hubbard U or long-range dispersion forces. VASP gives the energies, forces and stresses, and our own optimiser moves the atoms and the cell, with the stress corrected for the finite cutoff."}, "structure": {"cell": {"a": 11.477}, "sites": [["La", "8a", 0, 0, 0], ["La", "24d", 0.2779, 0, 0.25], ["O", "48e", 0.1017, 0.1402, 0.6281]], "relaxed_in": "LAK", "starting_structure": "a calculated one from the Materials Project", "before_relaxation": {"space_group": "Ia-3", "cell": {"a": 11.36}, "sites": [["La", "8a", 0, 0, 0], ["La", "24d", 0.2785, 0, 0.25], ["O", "48e", 0.1021, 0.1395, 0.6283]]}}, "values": {"volume_Å3_per_atom": 18.9, "density_g_per_cm3": 5.73, "formation_energy_eV_per_atom": -3.699, "band_gap_eV": 3.78, "least_direct_gap_eV": 3.95, "magnetic_order": "none"}, "measured": ["Measured at an unlisted temperature: a = 11.420 Å (Bommer, Zeitschrift für anorganische und allgemeine Chemie 241, 273, 1939; COD 1537842). Cells that old were often given in kX units, and so may be 0.2% too short. The relaxed volume is 1.5% larger. Only the cell is compared, since that entry's coordinates are uncertain."], "notes_on_the_results": {"notes": ["Relaxed La₂O₃: space group Ia-3, 40 atoms in the primitive cell, 18.90 Å³ per atom, 5.73 g/cm³", "Neighbours: La1 has 6 O at 2.47 Å [LaO₆ octahedron, angles 78 to 102°]. La2 has 6 O (2 at 2.43, 2 at 2.44 and 2 at 2.54 Å). O has 4 La at 2.43 to 2.54 Å. The shortest La–La distance is 3.84 Å.", "Formation energy: −3.699 eV per atom, from double hcp La (space group P6_3/mmc, antiferromagnetic in LAK, unlike the real metal) and O₂ molecules.", "Magnetism: no moments survive from a start with parallel spins.", "Band gap (LAK): 3.78 eV, indirect, from H to Γ. The least direct gap is 3.95 eV, at Γ."]}, "run_times": {"this_calculation": ["The learned potential PET-MAD, first guess at the structure, which DFT may not use (40 atoms): 15 s on 4 vCPUs (AMD EPYC).", "VASP, LAK single point (40 atoms, 2×2×2 k-mesh, spin-polarised, light settings): 44 min on 4 vCPUs (AMD EPYC).", "VASP, LAK single point (40 atoms, 3×3×3 k-mesh): 13 min on 16 vCPUs (AMD EPYC).", "The learned potential PET-OMat, finite-difference Hessian to precondition DFT's relaxation (40 atoms): 10 s on 4 vCPUs (Intel Xeon).", "VASP, LAK relaxation (40 atoms, 2×2×2 k-mesh, 4 steps): 26 min on 16 vCPUs (AMD EPYC).", "VASP, LAK single point with band energies (40 atoms, 3×3×3 k-mesh, bands at 40 k-points): 46 min on 16 vCPUs (AMD EPYC).", "Together these used 25 vCPU-hours."]}}